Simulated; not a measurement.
{"formula": "Na2PuSe2S", "space_group": "C2/m", "property": "Bader charges", "method": {"name": "r²SCAN, with Bader's analysis of the density", "program": "our DFT code", "known_error": "In our tests on over 100 crystals, our DFT code's and VASP's mean charges of an element differed by 0.01 e in the median, and by about 0.3 e at most, in perchlorates, where our DFT code's match a calculation with all the electrons."}, "notes": ["A Bader charge is not an oxidation state: in a salt it's usually smaller, and in an alloy it also counts how the atoms share the space.", "Our own script averages the atoms' charges, and gives any maximum of the density on a bond between two like atoms of a non-metal or metalloid to those atoms.", "The values leave out spin–orbit coupling.", "The remaining notes are on the crystal's structure and ground state.", "A partly filled 5f shell has several states in r²SCAN, and a calculation can end in one that is up to 0.1 eV per atom above the lowest, with another gap and another ranking of the magnetic orders.", "r²SCAN puts the filled 5f levels of plutonium too high and the empty ones too low, so the real gap may be much wider than r²SCAN's.", "r²SCAN can choose the wrong magnetic order, or give one to a crystal that really has none."], "caution": "The crystal's structure or ground state is in some doubt; see the notes after the results.", "values": {"mean_charges_e": {"Na": 0.86, "Pu": 1.89, "Se": -1.18, "S": -1.27}, "mean_basin_volumes_Å3": {"Na": 9.7, "Pu": 19.6, "Se": 38.0, "S": 34.9}}, "structure": {"cell": {"a": 7.155, "b": 12.461, "c": 7.156, "beta": 110.04}, "sites": [["Na", "2a", 0, 0, 0], ["Na", "2d", 0, 0.5, 0.5], ["Na", "4g", 0, 0.3466, 0], ["Pu", "4h", 0, 0.1622, 0.5], ["Se", "8j", 0.2461, 0.1773, 0.2656], ["S", "4i", 0.2154, 0, 0.7244]], "relaxed_in": "r²SCAN", "starting_structure": "a calculated one from the Open Quantum Materials Database"}, "ground_state": {"method": "r²SCAN", "program": "our DFT code", "energy_above_hull_meV_per_atom": 3, "magnetic_order": "ferromagnetic", "kind_of_order_is_decided_in_this_method": false}, "notes_on_the_results": {"notes": ["The remaining notes are on the crystal's structure and ground state.", "The ground state's moments on plutonium are the spins alone, without the orbital moments that spin–orbit coupling brings. The real moments on plutonium, and their order, may be quite different, or they may vanish.", "The magnetic order is undecided, since the lowest states are too close to rank with confidence.", "The gap depends on the order: in r²SCAN and on the same k-points, another state, with opposed spins and no net moment, has a gap that is 0.07 eV wider."]}, "run_times": {"this_property": ["Our DFT code, r²SCAN single point with Bader charges (12 atoms, 192 k-points, spin-polarised): 2.1 min on 16 vCPUs (Intel Xeon)."]}}